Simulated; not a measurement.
{"formula": "K3Ag3Ta2Se8", "space_group": "C2/c", "property": "Bader charges", "method": {"name": "r²SCAN+rVV10, with Bader's analysis of the density", "program": "our DFT code", "known_error": "In our tests on over 100 crystals, our DFT code's and VASP's mean charges of an element differed by 0.01 e in the median, and by about 0.3 e at most, in perchlorates, where our DFT code's match a calculation with all the electrons."}, "notes": ["Sites are numbered by element in the order of the structure's list, and are given only where an element's atoms differ by 0.05 e or more.", "A Bader charge is not an oxidation state: in a salt it's usually smaller, and in an alloy it also counts how the atoms share the space.", "Our own script averages the atoms' charges, and gives any maximum of the density on a bond between two like atoms of a non-metal or metalloid to those atoms.", "The values leave out spin–orbit coupling.", "The remaining notes are on the crystal's structure and ground state.", "r²SCAN+rVV10 puts Cu's and Ag's filled d levels too high, so such a compound's gap is typically 0.6 to 1.1 eV too narrow, and can close."], "values": {"mean_charges_e": {"K": 0.84, "Ag": 0.22, "Ta": 1.76, "Se": -0.84}, "charges_of_unlike_sites_e": {"Se1": -0.81, "Se2": -0.79, "Se3": -0.91, "Se4": -0.84}, "mean_basin_volumes_Å3": {"K": 22.7, "Ag": 23.2, "Ta": 15.3, "Se": 37.2}}, "structure": {"cell": {"a": 25.008, "b": 6.076, "c": 14.309, "beta": 119.59}, "sites": [["K", "4a", 0, 0, 0], ["K", "8f", 0.1944, 0.4214, 0.1085], ["Ag", "4e", 0, 0.6918, 0.25], ["Ag", "8f", 0.1299, 0.1942, 0.2929], ["Ta", "8f", 0.1292, 0.3058, 0.7827], ["Se", "8f", 0.0462, 0.4678, 0.1487], ["Se", "8f", 0.0983, 0.0941, 0.8935], ["Se", "8f", 0.1603, 0.076, 0.6809], ["Se", "8f", 0.2174, 0.4812, 0.4016]], "relaxed_in": "r²SCAN+rVV10", "starting_structure": "a measured one from the Crystallography Open Database"}, "ground_state": {"method": "r²SCAN+rVV10", "program": "our DFT code", "energy_above_hull_meV_per_atom": 0, "magnetic_order": "none"}, "run_times": {"this_property": ["Our DFT code, r²SCAN+rVV10 single point with Bader charges (32 atoms, 48 k-points): 60 s on 16 vCPUs (AMD EPYC)."]}}